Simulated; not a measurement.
{"material": "amorphous Si₅₇B₄₃ oxynitride with 16% N", "family": "silicate glasses and oxynitrides", "design": {"base": "B", "second": "Si", "second_percent": 57, "third": null, "third_percent": 0, "fourth": null, "fourth_percent": 0, "nitrogen": 16}, "nominal_atomic_percent": {"B": 16.21, "N": 9.97, "O": 52.34, "Si": 21.49}, "method": "One cell of this glass, which learned potentials quenched from the melt and DFT then relaxed. One cell's values scatter about the glass's. Springs kept the hot anions from pairing. So fast a quench leaves more disorder than a real glass has, and the composition may really crystallise or unmix. VASP then calculated the cells in r²SCAN+rVV10 at one k-point, without spin. A cell counts as relaxed if no force is over 0.15 eV/Å. A learned potential proposes how the ions follow a strain or a field, and directions in which it slides are pinned. That can leave one cell's modulus a fifth too high. The moduli are Voigt's averages, an upper bound. Neighbours are counted within 1.32 times the cation's usual distance to its three nearest anions, and their means are over the cations. The mean bond length averages each kind of bond's median. The formation energy is from the elements' crystals and molecules, whose runs had their own cutoff and k-meshes, with no correction. The electrons' responses are plain r²SCAN's. The spectrum is of independent electrons on a finer mesh, with the empty bands raised by HSE06's shift. Tauc's line is fitted where α is 30,000 to 200,000 per cm, and no gap is given where it ends well below the cells' lowest transitions. The index is at 633 nm, from ε∞ in a finite field, with that spectrum's dispersion.", "check_against_measurements": {"summary": "Against measurements on dense films and bulk glasses of oxides and oxynitrides, this method's mean error, and its root-mean-square error in a change, were: density 1% low and 5% (45 cases); Young's modulus 18% low and 21% (29 cases); index 1% high and 3% (34 cases); dielectric constant κ 3% low and 37% (76 cases); Tauc gap 13% low and 23% (31 cases, and 1 with no value). Over amorphous materials of all sorts, they were 1% high and 2% for 50 bond lengths, and 1% high and 13% for 53 coordination numbers. No formation energy or thermal conductivity was compared.", "properties": {"density": {"bar": "met", "least_change_taken_as_resolved": "12%"}, "Young's modulus": {"bar": "missed, with an error in a change of 21% (23% among films), against a bar of 11% and 64% for predicting no change", "least_change_taken_as_resolved": "26%"}, "refractive index": {"bar": "missed, with an error in a change of 4.1% among films, against a bar of 3.5% and 19% for predicting no change", "least_change_taken_as_resolved": "7%"}, "dielectric constant κ": {"bar": "missed, with an error in a change of 37% (45% among films), against a bar of 15% and 90% for predicting no change", "least_change_taken_as_resolved": "57%"}, "Tauc gap": {"bar": "missed, with an error in a change of 23%, against a bar of 9% and 39% for predicting no change", "least_change_taken_as_resolved": "26%"}, "mean bond length": {"bar": "missed, with an error in a change of 2.7% among films, against a bar of 2% and 22% for predicting no change", "least_change_taken_as_resolved": "4%"}, "mean coordination number": {"bar": "missed, with an error in a change of 13% (15% among films), against a bar of 10% and 69% for predicting no change", "least_change_taken_as_resolved": "17%"}}}, "caution": "Some of these results are doubtful; see the notes after them.", "atoms_in_the_cell": {"B": 16, "N": 10, "O": 53, "Si": 22}, "density_g_per_cm3": 2.279, "youngs_modulus_gpa": 75.283, "mean_coordination": 3.605, "mean_bond_length_angstrom": 1.554, "formation_energy_ev_per_atom": -2.469, "static_dielectric_constant": 4.346, "refractive_index": 1.556, "tauc_gap_ev": 5.774, "bulk_modulus_gpa": 61.392, "shear_modulus_gpa": 29.053, "electronic_dielectric_constant": 2.389, "hse06_gap_between_levels_at_gamma_ev": 5.939, "failures": [], "structure_from_the_learned_potential": {"cubic_cell_side_angstrom": 10.882, "positions_angstrom": {"B": [[2.55, 7.646, 9.377], [5.788, 4.401, 10.825], [4.749, 6.236, 2.715], [7.616, 5.716, 9.815], [8.346, 8.689, 5.777], [10.798, 7.547, 0.509], [5.021, 1.508, 9.249], [9.691, 6.097, 0.367], [1.599, 3.829, 1.304], [2.135, 9.673, 5.823], [5.247, 10.108, 3.472], [9.301, 0.984, 7.643], [10.312, 5.93, 5.533], [9.013, 10.202, 9.599], [3.352, 7.472, 0.948], [2.13, 10.23, 9.541]], "N": [[10.585, 6.502, 1.508], [7.923, 6.425, 8.577], [10.403, 1.228, 6.749], [10.285, 5.48, 4.161], [0.9, 9.543, 6.574], [2.731, 8.462, 1.748], [9.695, 10.693, 8.414], [8.506, 5.38, 0.072], [0.63, 6.625, 6.141], [1.745, 0.306, 8.503]], "O": [[2.859, 2.171, 6.934], [2.518, 4.719, 6.799], [3.038, 7.146, 10.542], [4.453, 4.203, 10.782], [5.607, 5.21, 2.745], [6.116, 1.985, 6.156], [4.658, 1.578, 10.586], [6.552, 3.736, 0.86], [5.918, 2.421, 8.772], [5.963, 2.722, 3.655], [4.329, 6.821, 3.943], [2.684, 2.95, 1.339], [0.889, 3.158, 5.553], [10.189, 8.008, 8.001], [7.66, 0.8, 4.354], [4.442, 0.594, 8.398], [2.107, 10.57, 10.866], [6.314, 6.459, 6.242], [10.25, 1.399, 1.709], [1.787, 6.844, 3.421], [7.242, 4.139, 7.254], [6.33, 5.249, 9.898], [0.884, 4.027, 0.121], [10.134, 7.005, 10.303], [0.738, 3.481, 8.209], [2.504, 8.985, 9.111], [2.228, 8.883, 4.727], [0.993, 10.352, 2.422], [7.864, 8.556, 7.041], [3.127, 10.525, 6.24], [0.391, 8.788, 0.425], [8.861, 3.952, 2.349], [0.066, 1.77, 10.077], [4.345, 9.147, 3.465], [9.315, 2.992, 4.813], [9.108, 5.798, 6.276], [2.115, 6.774, 8.428], [7.531, 9.102, 4.781], [9.235, 10.18, 2.941], [1.264, 4.484, 2.433], [8.157, 1.681, 7.785], [8.705, 2.686, 0.048], [6.441, 10.016, 2.725], [4.309, 6.656, 1.522], [0.061, 1.014, 4.183], [2.627, 2.703, 9.657], [8.353, 9.006, 9.616], [3.596, 6.876, 6.328], [5.08, 0.347, 4.276], [8.965, 0.083, 10.727], [7.517, 4.752, 4.391], [4.939, 4.65, 5.162], [9.642, 8.409, 5.44]], "Si": [[6.02, 4.274, 4.001], [9.724, 1.466, 0.191], [7.774, 10.221, 3.63], [4.845, 6.225, 5.552], [6.866, 2.581, 7.456], [3.644, 2.818, 0.025], [1.044, 2.998, 9.721], [0.337, 10.805, 7.594], [1.74, 3.333, 6.91], [7.62, 5.701, 7.015], [1.606, 9.569, 1.17], [8.625, 7.974, 8.389], [9.018, 4.315, 3.921], [2.147, 6.272, 6.891], [10.57, 2.098, 5.309], [2.974, 8.151, 3.49], [10.539, 0.275, 2.828], [10.831, 8.15, 6.531], [3.088, 0.681, 7.502], [0.573, 5.906, 2.897], [6.198, 1.448, 4.634], [8.155, 3.926, 0.902]]}}, "structure_relaxed_by_dft": {"cubic_cell_side_angstrom": 10.904, "positions_angstrom": {"B": [[2.547, 7.667, 9.393], [5.799, 4.394, 10.833], [4.741, 6.238, 2.72], [7.65, 5.685, 9.821], [8.377, 8.697, 5.817], [10.782, 7.589, 0.516], [5.023, 1.517, 9.267], [9.694, 6.11, 0.369], [1.579, 3.84, 1.302], [2.156, 9.683, 5.836], [5.28, 10.116, 3.474], [9.335, 0.999, 7.656], [10.33, 5.943, 5.536], [9.047, 10.219, 9.606], [3.328, 7.466, 0.947], [2.128, 10.254, 9.564]], "N": [[10.605, 6.52, 1.493], [7.97, 6.405, 8.597], [10.432, 1.227, 6.744], [10.292, 5.502, 4.16], [0.91, 9.558, 6.57], [2.719, 8.466, 1.741], [9.721, 10.721, 8.417], [8.531, 5.358, 0.068], [0.63, 6.624, 6.151], [1.741, 0.298, 8.518]], "O": [[2.833, 2.168, 6.944], [2.538, 4.732, 6.833], [3.007, 7.14, 10.561], [4.46, 4.206, 10.793], [5.604, 5.216, 2.76], [6.141, 1.975, 6.181], [4.643, 1.591, 10.605], [6.557, 3.752, 0.872], [5.945, 2.413, 8.795], [5.965, 2.728, 3.679], [4.335, 6.842, 3.952], [2.669, 2.965, 1.329], [0.885, 3.194, 5.564], [10.246, 8.03, 8.022], [7.687, 0.826, 4.355], [4.439, 0.613, 8.411], [2.095, 10.598, 10.893], [6.328, 6.475, 6.248], [10.303, 1.389, 1.699], [1.791, 6.854, 3.411], [7.245, 4.149, 7.256], [6.359, 5.221, 9.891], [0.868, 4.047, 0.112], [10.074, 7.068, 10.335], [0.727, 3.509, 8.214], [2.522, 9.011, 9.146], [2.271, 8.872, 4.752], [1.006, 10.363, 2.445], [7.912, 8.521, 7.081], [3.138, 10.546, 6.26], [0.375, 8.824, 0.434], [8.877, 3.95, 2.36], [0.047, 1.798, 10.079], [4.361, 9.169, 3.419], [9.333, 3.012, 4.837], [9.117, 5.813, 6.273], [2.107, 6.82, 8.424], [7.563, 9.166, 4.841], [9.28, 10.213, 2.979], [1.229, 4.488, 2.433], [8.206, 1.725, 7.802], [8.689, 2.654, 0.079], [6.49, 10.019, 2.744], [4.275, 6.638, 1.53], [0.083, 1.058, 4.179], [2.613, 2.725, 9.669], [8.382, 9.027, 9.624], [3.604, 6.886, 6.34], [5.118, 0.326, 4.295], [9.021, 0.068, 10.743], [7.528, 4.763, 4.395], [4.946, 4.667, 5.178], [9.669, 8.41, 5.457]], "Si": [[6.028, 4.285, 4.015], [9.748, 1.465, 0.191], [7.812, 10.253, 3.661], [4.852, 6.244, 5.562], [6.89, 2.588, 7.478], [3.633, 2.831, 0.017], [1.028, 3.024, 9.728], [0.335, 10.823, 7.596], [1.741, 3.354, 6.921], [7.636, 5.714, 7.025], [1.605, 9.589, 1.177], [8.686, 7.95, 8.439], [9.033, 4.327, 3.932], [2.152, 6.286, 6.9], [10.597, 2.121, 5.32], [2.988, 8.169, 3.483], [10.583, 0.286, 2.842], [10.87, 8.16, 6.539], [3.085, 0.682, 7.52], [0.564, 5.923, 2.897], [6.215, 1.452, 4.654], [8.165, 3.918, 0.914]]}}, "notes_on_the_results": {"known_limit": "Over the 6 cells of amorphous Si₅₇B₄₃ oxynitride with 16% N, 7 of the 96 B atoms have only two neighbours. The learned potential's fast quench often leaves such atoms, so boron's coordination here, and the properties that depend on it, needn't be a real glass's."}, "run_times": ["melt and quench on the learned potential PET-MAD-S 1.6 (with VASP's single points, to correct its pressure), 6 runs (98 to 101 atoms): 5,871 to 7,536 s each on 4 vCPUs (AMD EPYC).", "r²SCAN+rVV10 relaxation in VASP, 6 runs (98 to 101 atoms): 303 to 777 s each on 16 vCPUs (AMD EPYC).", "r²SCAN response to a field in VASP, 4 runs (98 to 101 atoms): 1,172 to 1,448 s each on 16 vCPUs (AMD EPYC).", "r²SCAN response to a field in VASP (again, by damped steps, as the Born charges had missed their sum rule), 2 runs (98 to 101 atoms): 1,072 to 2,133 s each on 16 vCPUs (AMD EPYC, Intel Xeon).", "r²SCAN+rVV10 force constants in VASP, 4 runs (98 to 101 atoms): 338 to 686 s each on 16 vCPUs (AMD EPYC, Intel Xeon).", "r²SCAN+rVV10 elastic constants in VASP, 6 runs (98 to 101 atoms): 614 to 1,091 s each on 16 vCPUs (AMD EPYC, Intel Xeon).", "HSE06 levels in VASP, 4 runs (98 to 101 atoms): 82 to 120 s each on 16 vCPUs (AMD EPYC, Intel Xeon).", "r²SCAN optical spectrum in VASP, 4 runs (98 to 101 atoms): 411 to 725 s each on 16 vCPUs (AMD EPYC)."]}